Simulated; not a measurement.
{"formula": "LaPd5", "space_group": "Cmmm", "property": "relaxed structure and formation energy", "method": {"name": "r²SCAN", "program": "dft", "known_error": "On alloys and other crystals with few anions or none in our tests, it missed measured formation enthalpies by 0.05 eV per atom and volumes by 1.5% on average. Its competing phases and elements may have used any of our builds. Put on one zero, their energies agreed within 0.13 meV per atom in nine of ten, but about one magnetic run in fifty ended in another state."}, "notes": ["A learned potential took the relaxation's first steps, and DFT finished it. No distortion of lower symmetry was looked for, except any that an order of spins or orbitals brings, so the crystal may be unstable against one.", "The hull is built from a list of measured and predicted phases of these elements, in the same method. Most of those were relaxed by a learned potential and then loosely by DFT, which in a few left the potential's cell as it was.", "In our tests the cohesive energies of 22 transition metals missed by 0.4 eV per atom on average, and a compound carries its elements' errors in proportion.", "The states at the Fermi level are averaged over about 0.1 eV.", "A label such as Pd1 counts that element's sites, in the structure's order."], "values": {"formation_energy_eV_per_atom": -0.533, "energy_above_hull_meV_per_atom": 61, "cohesive_energy_eV_per_atom": 4.61, "band_gap_eV": 0.0, "states_at_fermi_level_per_eV_per_atom": 0.38, "unenhanced_sommerfeld_coefficient_mJ_per_K2_per_mol_of_atoms": 0.89, "density_g_per_cm3": 10.7, "volume_Å3_per_atom": 17.35, "magnetic_order": "none", "dimensions_of_bonding": 3, "is_polar": false, "nearest_neighbours_Å": {"Pd–Pd": 2.77, "La–Pd": 2.93}, "neighbours": {"La": "12 Pd (4 at 2.93 and 8 at 2.95 Å) [cuboctahedron]", "Pd1": "8 Pd (4 at 2.93 and 4 at 2.95 Å) and 4 La at 2.95 Å [cuboctahedron]", "Pd2": "10 Pd at 2.77 to 2.95 Å and 2 La at 2.95 Å [cuboctahedron]", "Pd3": "10 Pd (2 at 2.77, 2 at 2.78 and 6 at 2.95 Å) and 2 La at 2.93 Å [cuboctahedron]"}, "lowest_mixture_of_other_formulas": [{"formula": "La2Pd17", "space_group": "R-3m", "share_of_atoms": 0.576, "formation_energy_eV_per_atom": -0.365, "structure_is_from": "Alexandria"}, {"formula": "LaPd3", "space_group": "Pm-3m", "share_of_atoms": 0.424, "formation_energy_eV_per_atom": -0.82, "structure_is_from": "the Materials Project"}], "energy_above_that_mixture_meV_per_atom": 25}, "measured": ["Measured on LaPd5 (P6/mmm): volume 17.97 Å³/atom (diffraction)."], "structure": {"cell": {"a": 4.202, "b": 11.949, "c": 4.147}, "sites": [["La", "2a", 0, 0, 0], ["Pd", "2c", 0.5, 0, 0.5], ["Pd", "4i", 0, 0.3272, 0], ["Pd", "4j", 0, 0.1736, 0.5]], "relaxed_in": "r²SCAN", "before_relaxation": {"source": "a calculated one from the Alexandria database", "space_group": "Cmmm", "cell": {"a": 4.207, "b": 12.123, "c": 4.179}, "sites": [["La", "2a", 0, 0, 0], ["Pd", "2c", 0.5, 0, 0.5], ["Pd", "4i", 0, 0.3274, 0], ["Pd", "4j", 0, 0.173, 0.5]]}}, "notes_on_the_results": {"notes": ["The formation energy is relative to double hcp La and fcc Pd (ferromagnetic in r²SCAN, unlike the real metal; the moments lower that metal by about 10 meV per Pd atom).", "The crystal lies 61 meV per atom above another structure of this formula, a measured one (COD 1522597) in space group P6/mmm. That structure has a formation energy of −0.594 eV per atom and 18.4 Å³ per atom, and is listed with 6 atoms in its primitive cell. On its own mesh of k-points, that structure's gap is zero in r²SCAN.", "No lower state came from starting with parallel spins."]}, "run_times": {"relaxation_and_ground_state": ["The learned potential PET-MAD, first guess at the structure, which DFT may not use (6 atoms): 11 s on 4 vCPUs (AMD EPYC).", "r²SCAN single point, 5 runs (6 atoms): from 5 s (288 k-points, light settings) to 28 s (864 k-points) on 4 vCPUs, summing to 75 s.", "r²SCAN relaxation (6 atoms, 400 k-points, 4 steps): 12 s on 4 vCPUs (AMD EPYC).", "r²SCAN single point with band energies (6 atoms, 480 k-points, bands at 351 k-points): 15 s on 16 vCPUs (Intel Xeon).", "Together these used 11 vCPU-minutes."]}}